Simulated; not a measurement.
{"formula": "HfCo4Sn6", "space_group": "I-42m", "property": "orbital make-up of the electronic states", "method": {"name": "r²SCAN, with Löwdin's projections of the states", "program": "our DFT code", "known_error": "In our tests on 61 crystals, our DFT code and VASP agreed within 0.05 eV on a centre and 1 point on a share nine times in ten, but another choice of orbitals often changes a share by 10 to 60% of itself, and typically moves a centre by 0.1 eV, or by 0.3 for an early metal's d and 0.7 for a metal's p."}, "notes": ["Our DFT code projects the states on free atoms' orbitals, made orthogonal by Löwdin's method, and our own script averages over energy, so counts and shares are approximate.", "A shell's centre is the mean energy of the middle 80% of its filled states, over all its element's atoms, and its marks are the means around their 10% and 90% points. Its count includes its share of the bonds, so a formally empty shell has one too.", "Energies are from the Fermi level, and states are counted down to −12 eV, or −17 for Hf 5d, Sn 5s and Sn 5p. A shell may have gaps between its marks, so its centre is a mean and needn't be a level. Weight in a distant band can pull a mark far out, and the centre too.", "Densities of states are of both spins, and are converged to about 5%, except beside narrow peaks and in dips. Those at the Fermi level are averaged over about 0.1 eV, so beside a steep edge they take in its tail.", "The rest of the states lies in shells that aren't named, such as most elements' outer s, or in no orbital, as between the atoms. Most metals' empty p shells aren't projected on, so their neighbours' counts and shares take in part of that weight.", "These states are calculated without spin–orbit coupling, which would split Hf 5d and Sn 5p.", "The remaining notes are on the crystal's structure and ground state.", "r²SCAN puts the magnetic metals Cr, Fe and Co too low in energy beside many of their compounds, so one that has been made can seem unstable, most of all where that element is among its competing phases. r²SCAN puts grey tin, the reference for Sn, about 0.1 eV per atom too far below white tin, the metal (against the real difference in Mehl et al., arXiv:2010.07168). So a metal's formation energy can be about 0.1 eV too high for each Sn atom, as our fit to measured intermetallics also finds, with a wide scatter. That changes its energy above the hull only where elemental Sn is a competing phase."], "caution": "The crystal's structure or ground state is in some doubt; see the notes after the results.", "values": {"filled_shells": {"Hf 5d": {"electrons_per_atom": 2.9, "centre_eV": -2.76, "lower_mark_eV": -7.1, "upper_mark_eV": -0.5}, "Co 3d": {"electrons_per_atom": 8.1, "centre_eV": -1.86, "lower_mark_eV": -3.5, "upper_mark_eV": -0.8}, "Sn 5s": {"electrons_per_atom": 1.4, "centre_eV": -8.03, "lower_mark_eV": -10.7, "upper_mark_eV": -3.8}, "Sn 5p": {"electrons_per_atom": 2.7, "centre_eV": -3.94, "lower_mark_eV": -8.3, "upper_mark_eV": -1.4}}, "states_at_the_fermi_level_per_eV_per_atom": 0.47, "mean_states_per_eV_per_atom_in_ranges_from_the_fermi_level": {"−1.5 to 0 eV": 0.94, "−0.3 to 0 eV": 0.54, "0 to 0.3 eV": 0.52, "0 to 1.5 eV": 0.6}, "shares_at_the_fermi_level_percent": {"Co 3d": 58, "Sn 5p": 22, "Hf 5d": 14, "Sn 5s": 3, "the rest": 4}, "states_at_the_fermi_level_per_eV_per_atom_of_its_element": {"Hf 5d": 0.7, "Co 3d": 0.75, "Sn 5s": 0.025, "Sn 5p": 0.19}}, "structure": {"cell": {"a": 6.57, "c": 9.32}, "sites": [["Hf", "2a", 0, 0, 0], ["Co", "8i", 0.1847, 0.1847, 0.4316], ["Sn", "4c", 0, 0.5, 0], ["Sn", "8i", 0.1623, 0.1623, 0.7124]], "relaxed_in": "r²SCAN", "starting_structure": "a calculated one from the Alexandria database"}, "ground_state": {"method": "r²SCAN", "program": "our DFT code", "energy_above_hull_meV_per_atom": 165, "magnetic_order": "ferromagnetic", "kind_of_order_is_decided_in_this_method": false}, "notes_on_the_results": {"notes": ["Within 1.5 eV of the Fermi level the density of states, per eV and atom and averaged over about 0.1 eV, is highest (2.21) at −1.35 eV. It stays above half of that from −2.63 to −1.02 eV, which reaches beyond those 1.5 eV. Within 1.5 eV of the Fermi level it is lowest (0.25) at −0.75 eV.", "The remaining notes are on the crystal's structure and ground state.", "The magnetic order is undecided, since the lowest states are too close to rank with confidence. DFT often gives a metal weak moments that the real one lacks, so this one's may not be real."]}, "run_times": {"this_property": ["Our DFT code, r²SCAN single point with density of states (11 atoms, 8×8×8 k-mesh, 14×14×14 k-mesh for the density of states, spin-polarised): 2.4 min on 16 vCPUs (AMD EPYC)."]}}